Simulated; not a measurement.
{"formula": "Eu2Ta2O7Cl2", "space_group": "C2/m", "property": "effective masses", "method": {"name": "r²SCAN without spin–orbit coupling or phonons, as the bare bands' conductivity masses, averaged over each edge's carriers at 300 K", "program": "The DFT code and BoltzTraP2 26.3.1"}, "notes": ["A carrier's mass is the harmonic mean over directions.", "The distance to the next band is the least at one k-point, among the states within 0.1 eV of the edge.", "A density-of-states mass is that of one band with both spins which would hold as many carriers.", "Spin–orbit coupling on its heavy atoms can change the masses markedly.", "The moments are held in their order, which a real crystal may have lost at 300 K. Another order, even of nearly the same energy, can halve or double a heavy mass.", "Coordinates of k are in the reciprocal axes of the conventional cell.", "The remaining notes are on the crystal's structure and ground state.", "r²SCAN puts Eu's filled 4f levels too high, which narrows the gap of a compound of divalent Eu or closes it, and its volume can be 5% too small. It also binds trivalent Eu too weakly, by about 0.6 eV for each Eu atom beyond its usual error, in our test against measurement.", "Beside the open 4f shell of trivalent Ce, Eu or Yb, the gap in r²SCAN usually opens at the 4f levels, and was 4 to 8 times too narrow in our tests on five oxides.", "r²SCAN can choose the wrong magnetic order, or give one to a crystal that really has none."], "caution": "Some of these results are doubtful; see the notes after them.", "structure": {"cell": {"a": 15.417, "b": 3.9, "c": 6.853, "beta": 114.01}, "sites": [["Eu", "4i", 0.3051, 0, 0.3372], ["Ta", "4i", 0.0344, 0, 0.3007], ["O", "2a", 0, 0, 0], ["O", "4i", 0.0808, 0, 0.6558], ["O", "4i", 0.1765, 0, 0.4371], ["O", "4i", 0.4511, 0, 0.6583], ["Cl", "4i", 0.3208, 0, 0.9336]], "relaxed_in": "r²SCAN", "starting_structure": "a calculated one, made by putting other elements into a structure from the Materials Project or the Crystallography Open Database and relaxing it with the learned potential PET-OMat"}, "values": {"electron_mass_mₑ": 21, "electron_masses_by_direction_mₑ": {"along b": 16, "at 3° from a": 23, "at 3° from the normal to the ab plane": 28}, "electron_density_of_states_mass_mₑ": 12, "effective_density_of_conduction_states_at_300_K_per_cm3": 1e+21, "conduction_bottom_at": "near k = (0.47, 0, −0.09)", "distance_to_the_next_conduction_band_of_its_spin_eV": 0.01, "distance_to_the_conduction_bottom_of_the_other_spin_eV": 3.05, "hole_mass_mₑ": 4.2, "hole_masses_by_direction_mₑ": {"at 11° from [10−1]": 2.2, "at 30° from the normal to the ab plane": 6.9, "along b": 8.2}, "hole_density_of_states_mass_mₑ": 5.6, "effective_density_of_valence_states_at_300_K_per_cm3": 3.3e+20, "valence_top_at": "near k = (0.98, 0.31, −0.5)", "distance_to_the_next_valence_band_of_its_spin_eV": 0.01, "distance_to_the_valence_top_of_the_other_spin_eV": 0.26}, "ground_state": {"method": "r²SCAN", "program": "dft", "energy_above_hull_meV_per_atom": 5, "magnetic_order": "ferromagnetic", "kind_of_order_is_decided_in_this_method": false}, "notes_on_the_results": {"notes": ["HSE06 puts the conduction bottom at zone-boundary point k = (1, 0, −0.5), so the electrons' masses may differ from these.", "HSE06 puts the valence top at zone-boundary point k = (1, 0, −0.5), so the holes' masses may differ from these.", "The gap of these bands, 0.38 eV, is well under HSE06's, 2.77, so their edges may be other states than the real ones, or have other shapes.", "The remaining notes are on the crystal's structure and ground state.", "Its Eu has a moment of about 6 μB, which marks it as trivalent, or nearly so. The real trivalent ion has no moment in its ground state, since its orbital moment, which is left out here, cancels its spin. r²SCAN also puts its one empty majority-spin 4f level at or just above the Fermi level, which closes any real gap or makes it far too narrow.", "The magnetic order is undecided, since the lowest states are too close to rank with confidence.", "The gap depends on the order: in r²SCAN and on the same k-points, another state, with opposed spins and no net moment, has a gap that is 0.06 eV wider."], "on_the_method": {"known_error": "We have no test on magnets or on bands as narrow as its electrons' and holes', whose masses depend strongly on the functional, and whose real carriers often hop as small polarons."}}, "run_times": {"this_property": ["r²SCAN single point with band energies, 6 runs (13 atoms, 192 k-points, spin-polarised): from 14 s (bands at 2 k-points) to 42 s (bands at 320 k-points) on 16 vCPUs, summing to 2.9 min.", "BoltzTraP2, band interpolation and Boltzmann transport (13 atoms, 11 bands, 618 irreducible k-points): 11 s on 4 vCPUs (AMD EPYC).", "Together these used 47 vCPU-minutes."]}}